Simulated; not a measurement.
{"formula": "BaZn3Al3", "space_group": "P2_1/m", "property": "Bader charges", "method": {"name": "r²SCAN, with Bader's analysis of the density", "program": "our DFT code", "known_error": "In our tests on over 100 crystals, our DFT code's and VASP's mean charges of an element differed by 0.01 e in the median, and by about 0.3 e at most, in perchlorates, where our DFT code's match a calculation with all the electrons."}, "notes": ["Sites are numbered by element in the order of the structure's list, and are given only where an element's atoms differ by 0.05 e or more.", "A Bader charge is not an oxidation state: in a salt it's usually smaller, and in an alloy it also counts how the atoms share the space.", "Our own script averages the atoms' charges, and gives any maximum of the density on a bond between two like atoms of a non-metal or metalloid to those atoms.", "Electrons between the atoms, as in an electride, count as an atom's unless the density has a maximum there."], "values": {"mean_charges_e": {"Ba": 1.15, "Zn": -0.87, "Al": 0.49}, "charges_of_unlike_sites_e": {"Zn1": -0.82, "Zn2": -0.88, "Zn3": -0.91, "Al1": 0.5, "Al2": 0.62, "Al3": 0.33}, "mean_basin_volumes_Å3": {"Ba": 28.4, "Zn": 23.1, "Al": 15.9}}, "structure": {"cell": {"a": 7.866, "b": 4.547, "c": 8.99, "beta": 115.14}, "sites": [["Ba", "2e", 0.0733, 0.25, 0.3271], ["Zn", "2e", 0.3076, 0.25, 0.7454], ["Zn", "2e", 0.584, 0.25, 0.3351], ["Zn", "2e", 0.8408, 0.25, 0.9031], ["Al", "2e", 0.2246, 0.25, 0.9926], ["Al", "2e", 0.559, 0.25, 0.616], ["Al", "2e", 0.6097, 0.25, 0.0586]], "relaxed_in": "r²SCAN", "starting_structure": "a calculated one from the Alexandria database"}, "ground_state": {"method": "r²SCAN", "program": "our DFT code", "energy_above_hull_meV_per_atom": 89, "magnetic_order": "none"}, "run_times": {"this_property": ["Our DFT code, r²SCAN single point with Bader charges (14 atoms, 324 k-points): 21 s on 16 vCPUs (Intel Xeon)."]}}